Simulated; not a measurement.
{"formula": "Sr3As4", "space_group": "Fdd2", "property": "Seebeck coefficient against doping and temperature", "of": {"carriers": "holes"}, "method": {"name": "Boltzmann equation at a constant relaxation time, on HSE06's bands with spin–orbit coupling, as our own script fitted them to its levels and r²SCAN's", "program": "The DFT code and BoltzTraP2 26.3.1", "known_error": "In our tests on 16 doped crystals with gaps under 1 eV in r²SCAN, it missed 66 measured coefficients by 20 μV/K in the median, and nine in ten by under 70. Our checks add no k-points between the lines that a note describes, so a value can occasionally be off by several times what they show, above all where many bands cross near an edge, as in a supercell."}, "notes": ["Each mass is that of one parabolic band with as many holes and the same conductivity or Seebeck coefficient. Those are of the holes alone, and count the undoped crystal's own among them.", "The values without an axis are for grains of all orientations side by side.", "While one sign of carrier conducts, the coefficient depends on how the relaxation time changes with energy, and not on its length. The second set of values has scattering in proportion to the density of states, which in doped crystals missed measurements by more, nearly always falling short, and sometimes had the wrong sign.", "The highest power factor is sought among the dopings of 10¹⁷ to 10²¹ per cm³ that give the coefficient the carriers' own sign, and leave the Fermi level within 0.5 eV of the gap.", "Doping only moves the Fermi level in the static crystal's bands, which is crude at 10²¹ per cm³. Phonon drag and polarons are left out, and whether the crystal can be so doped or so heated isn't calculated."], "caution": "Some of these results are doubtful; see the notes after them.", "values": {"net_doping_per_cm3": [1e+18, 1e+19, 1e+20, 1e+21], "seebeck_coefficient_microvolt_per_K": {"300 K": [610, 412, 221, 57], "600 K": [687, 489, 292, 111], "900 K": [579, 532, 337, 149]}, "seebeck_coefficient_with_scattering_by_density_of_states_microvolt_per_K": {"300 K": [545, 349, 168, 46], "600 K": [646, 448, 254, 84], "900 K": [210, 488, 299, 113]}, "seebeck_coefficient_by_axis_microvolt_per_K": {"a": {"300 K": [598, 400, 210, 54], "600 K": [687, 489, 293, 126], "900 K": [602, 543, 348, 166]}, "b": {"300 K": [602, 404, 211, 41], "600 K": [670, 472, 274, 89], "900 K": [427, 509, 315, 125]}, "c": {"300 K": [625, 428, 234, 63], "600 K": [694, 496, 298, 106], "900 K": [616, 532, 335, 142]}}, "conductivity_over_relaxation_time_1e18_per_ohm_m_s": {"300 K": [0.022, 0.22, 2.1, 15], "600 K": [0.017, 0.17, 1.7, 13], "900 K": [0.016, 0.14, 1.4, 12]}, "conductivity_over_relaxation_time_by_axis_1e18_per_ohm_m_s": {"a": {"300 K": [0.026, 0.26, 2.4, 15], "600 K": [0.019, 0.19, 1.9, 15], "900 K": [0.018, 0.16, 1.6, 14]}, "b": {"300 K": [0.012, 0.12, 1.2, 7.0], "600 K": [0.0087, 0.087, 0.84, 6.0], "900 K": [0.0082, 0.066, 0.64, 5.0]}, "c": {"300 K": [0.027, 0.27, 2.7, 22], "600 K": [0.023, 0.23, 2.3, 19], "900 K": [0.022, 0.2, 1.9, 17]}}, "undoped_seebeck_coefficient_microvolt_per_K": {"600 K": -513, "900 K": -373}, "undoped_seebeck_coefficient_with_scattering_by_density_of_states_microvolt_per_K": {"600 K": -871, "900 K": -570}, "undoped_seebeck_coefficient_by_axis_microvolt_per_K": {"a": {"600 K": -481, "900 K": -332}, "b": {"600 K": -750, "900 K": -569}, "c": {"600 K": -365, "900 K": -265}}, "undoped_conductivity_over_relaxation_time_1e18_per_ohm_m_s": {"600 K": 0.00015, "900 K": 0.011}, "undoped_conductivity_over_relaxation_time_by_axis_1e18_per_ohm_m_s": {"a": {"600 K": 0.00016, "900 K": 0.011}, "b": {"600 K": 0.00012, "900 K": 0.0088}, "c": {"600 K": 0.00016, "900 K": 0.012}}, "undoped_carriers_of_each_sign_per_cm3": {"600 K": 2300000000000000.0, "900 K": 1.9e+17}, "fermi_level_below_the_valence_band_top_eV": {"300 K": [-0.12, -0.06, 0.01, 0.12], "600 K": [-0.3, -0.18, -0.05, 0.11], "900 K": [-0.49, -0.32, -0.14, 0.08]}, "conductivity_mass_in_electron_masses": {"300 K": [1.3, 1.3, 1.4, 1.9], "600 K": [1.7, 1.7, 1.7, 2.1], "900 K": [2.0, 2.0, 2.0, 2.3]}, "seebeck_mass_in_electron_masses": {"300 K": [2.5, 2.5, 2.5, 1.9], "600 K": [2.2, 2.2, 2.2, 2.0], "900 K": [2.1, 2.1, 2.1, 2.0]}, "highest_power_factor_over_relaxation_time_1e10_W_per_m_K2_s": {"300 K": 11, "600 K": 20, "900 K": 27}, "doping_at_that_power_factor_per_cm3": {"300 K": 2e+20, "600 K": 4e+20, "900 K": 7e+20}, "seebeck_coefficient_at_that_power_factor_microvolt_per_K": {"300 K": 166, "600 K": 176, "900 K": 176}, "gap_of_these_bands_eV": 1.12}, "structure": {"cell": {"a": 14.845, "b": 17.854, "c": 5.975}, "sites": [["Sr", "8a", 0, 0, 0], ["Sr", "16b", 0.002, 0.1672, 0.4745], ["As", "16b", 0.0859, 0.3299, 0.4811], ["As", "16b", 0.0859, 0.4978, 0.001]], "relaxed_in": "r²SCAN+rVV10", "starting_structure": "a measured one from the Crystallography Open Database"}, "ground_state": {"method": "r²SCAN+rVV10", "program": "dft", "energy_above_hull_meV_per_atom": 0, "magnetic_order": "none"}, "notes_on_the_results": {"notes": ["The bands are r²SCAN's, corrected by a fit to HSE06's own levels at 60 k-points. Near the edges the fit misses a point that is left out of it by about 7 meV, on average.", "The bands have a gap of 1.12 eV, against a gap of 0.83 eV in r²SCAN with spin–orbit coupling.", "Within 0.3 eV of their top, the valence bands have maxima at a point near k = (0, 0, 0.44) (2 valleys), at the zone-boundary point k = (0, 1, 0) (one valley, in one spin–orbit branch, 0.23 eV lower), at a point near k = (0.25, 0, 0.47) (4 valleys, in one spin–orbit branch, 0.27 eV lower) and at a point near k = (0, 0, 0.47) (2 valleys, in one spin–orbit branch, 0.28 eV lower). Here k is in the reciprocal axes of the conventional cell. Valleys with a barrier of under 15 meV between them count as one. Where the coupling parts the spins, a valley that is named for a point may lie beside it. Where two bands cross, the interpolation can make the crossing look like a valley.", "The sums count the calculated bands' states within 1.2 eV of the band edges, with BoltzTraP2's limit on the Fermi function's argument (fd._FD_XMAX) set to 60. For the second set, our script finds the mean squared velocity at each energy in bins of 0.005 meV, on up to eight randomly shifted k-meshes.", "BoltzTraP2 interpolated the bands from 775 k-points that symmetry leaves distinct, and misses further points near the edges by about 1 meV. The crystal's lattice planes lie up to 8.9 Å apart, so each k-point near a band edge was put on a line of 16 across the zone, at right angles to those planes. As a check, the sums were repeated with lines of half as many, and with a Fourier series that is smoother from one line to the next, each time with other random shifts. That changes the given tables of Seebeck coefficients and conductivities by 2% or less, with a coefficient's size taken as at least 86 μV/K and at most 500.", "The undoped crystal's own electrons and holes change the coefficient by 10 μV/K or more up to 10¹⁸ per cm³ at 900 K, and the second set's often at heavier doping and lower temperature too. Those values hang on the gap, and on giving electrons and holes the same relaxation time.", "The undoped values hang on the gap, and the coefficient above all on the assumption that electrons and holes have the same relaxation time. At 600 K they hold only for a perfect crystal, since a real one's defects can outnumber so few carriers. At 300 K so few carriers cross the gap that they aren't given.", "The remaining notes are on the crystal's structure and ground state.", "At its size, the gap in r²SCAN+rVV10 is typically 20 to 40% too narrow, by our tests, and can be under half the real one."]}, "run_times": {"this_property": ["r²SCAN single point, 2 runs (14 atoms): 14 s (24 k-points) and 41 s (160 k-points) on 4 vCPUs (AMD EPYC).", "r²SCAN single point with band energies (14 atoms, 81 k-points, bands at 89 k-points): 86 s on 16 vCPUs (Intel Xeon).", "r²SCAN single point with band energies (14 atoms, 81 k-points, bands at 18 k-points): 38 s on 4 vCPUs (AMD EPYC).", "r²SCAN+SOC single point with band energies, 15 runs (14 atoms, 48 k-points): from 31 s (bands at 4 k-points) to 4.9 min (bands at 75 k-points) on 16 vCPUs, summing to 36 min.", "Gaussian-process model of a hybrid's correction to the bands, 5 runs: 2 to 3 s each on 4 vCPUs (AMD EPYC), summing to 13 s.", "HSE06+SOC single point with band energies, 5 runs (14 atoms, 12 k-points, light settings): from 3.9 min to 6.7 min (both of those: bands at 9 k-points) on 32 vCPUs (AMD EPYC), summing to 25 min.", "BoltzTraP2, band interpolation and Boltzmann transport, 3 runs (14 atoms, 22 bands): from 17 s (775 irreducible k-points) to 19 s (556 irreducible k-points) on 4 vCPUs (AMD EPYC), summing to 53 s.", "BoltzTraP2, band interpolation and search for valleys (14 atoms, 22 bands, 258 irreducible k-points): 2 s on 4 vCPUs (AMD EPYC).", "Together these used 23 vCPU-hours."]}}